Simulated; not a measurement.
{"formula": "Ge5AsTe4", "space_group": "I4/mmm", "property": "surface energy and work function", "of": {"face": "(1 1 0)", "termination": "Ge5AsTe4, with Ge5AsTe4 at 2.90 Å beneath it as cut"}, "method": {"name": "r²SCAN+rVV10 on a slab", "program": "dft", "known_error": "In our r²SCAN tests, work functions were 0.2 eV too low on average and up to 0.7 (37 faces of 16 crystals), and five elements' mean surface energies within 21% of measurement; compounds' are untested."}, "notes": ["The surface stress is rough: in our test on one face of a metal, it went from 0.8 to 1.9 N/m with the mesh and the thickness.", "The cut breaks 9.4 Ge–Te (2.90 to 2.91 Å) and 2.3 Ge–As (2.90 Å) bonds per nm², for the two new faces together.", "The slab is bare and stoichiometric. A learned potential (PET-OMat) chose its cut and starting positions, from which r²SCAN+rVV10 relaxed it, with its middle held. A reconstruction may have been missed, and no other thickness was tried.", "The values leave out spin–orbit coupling."], "caution": "Some of these results are doubtful; see the notes after them.", "values": {"surface_energy_J_per_m2": 0.38, "work_function_eV": 4.72, "tensile_surface_stress_averaged_over_directions_N_per_m": 0.3, "outer_atoms_move_out_from_slab_middle_A": {"Ge": {"least": -0.39, "greatest": -0.15}, "Te": 0.06, "As": -0.29}}, "structure": {"cell": {"a": 4.096, "c": 29.523}, "sites": [["Ge", "2a", 0, 0, 0], ["Ge", "4e", 0, 0, 0.2038], ["Ge", "4e", 0, 0, 0.4121], ["As", "2b", 0, 0, 0.5], ["Te", "4e", 0, 0, 0.0991], ["Te", "4e", 0, 0, 0.3009]], "relaxed_in": "r²SCAN+rVV10", "starting_structure": "a calculated one from the Alexandria database", "slab": {"atoms": 40, "thickness_A": 11.6, "surface_cell": {"a": 5.79, "b": 15.04, "gamma": 101.1}}}, "ground_state": {"method": "r²SCAN+rVV10", "program": "dft", "energy_above_hull_meV_per_atom": 113, "magnetic_order": "none"}, "notes_on_the_results": {"notes": ["Relaxed in a learned potential, the crystal itself gains a little by distorting, which may have lowered this surface energy by up to 0.02 J/m².", "The atoms of so soft a crystal can stay where the learned potential left them, with forces under the limit, so the outer atoms' moves are unsure."]}, "run_times": {"this_property": ["The learned potential PET-OMat, first guess at the structure, which DFT may not use (10 atoms): 8 s on 4 vCPUs (Intel Xeon).", "The learned potential PET-OMat, screening and relaxations of candidate slabs, 4 runs (at most 112 atoms): from 45 s (1 face) to 4.2 min (14 faces) on 16 vCPUs, summing to 7.2 min.", "r²SCAN+rVV10 relaxation in a fixed cell, 6 runs (cell with vacuum): from 62 s (40 atoms, 21 k-points, 5 steps) to 10 min (60 atoms, 15 k-points, 5 steps) on 16 vCPUs, summing to 27 min.", "r²SCAN+rVV10 single point, 10 runs: from 46 s (10 atoms, 920 k-points) to 5.7 min (30 atoms, 56 k-points, cell with vacuum) on 16 vCPUs, summing to 19 min.", "r²SCAN+rVV10 single point (60 atoms, 28 k-points, cell with vacuum): 8 s on one H100 GPU.", "Together these used 14 vCPU-hours and 8 s of an H100.", "These runs were for 6 cuts of its faces together."]}}